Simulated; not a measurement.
{"what": "The passage of one Ar atom from the gas through monolayer h-BN with a 16-atom hole (four rings, fused as in pyrene) whose 10 rim atoms each carry one H.", "series": ["Gases through monolayer h-BN with a 16-atom hole (four rings, fused as in pyrene) whose 10 rim atoms each carry one H (the gas changes)", "Ar through openings in monolayer h-BN (the opening changes)", "Ar through sheets with a 16-atom hole (four rings, fused as in pyrene) whose 10 rim atoms each carry one H (the sheet changes)"], "method": "Plane-wave PAW DFT in VASP 6.6.1, with Gaussian smearing of 0.01 eV, and a correction of the energy for the cell's dipole. Structures, and every value that names no other method, are from r²SCAN+rVV10 on Γ alone, at its own lattice constant. Structures, paths and vibrations are on quicker settings (450 eV, coarser grids and softer datasets), and the values under energies are single points at 500 eV. At each minimum and top the next lower total moment was tried too. So was the next higher, if the free guest and the empty sheet have that much, if moments were opposed, or if the gap for turning a spin was under 1.2 eV. Where a low-lying state had two or more unpaired electrons on separate atoms, one start with those opposed was tried as well. The values of HSE06+D3(BJ), rev-vdW-DF2, RPBE+D3(0) are single points at those structures, from r²SCAN+rVV10's lowest spin state and any of another total within 0.4 eV, and not their own minima or saddles. D3 is added by the library dftd3, with no three-body term. The periodic cell is neutral, with one guest, and the sheet free-standing, with no substrate or field. Spin is collinear, with no spin–orbit coupling. Energies are static, with no zero-point or thermal terms, except where they say so.", "search": "The learned potential PET-MAD-S 1.6 proposed the structures. It relaxed the gas from 36 random places and turns within the sheet, each at a fixed height and within 4.2 Å of the defect's middle, and from ten above it. From 1 of the lowest of those in which the gas and the sheet stayed whole, it pulled the gas out to both sides, which gave 1 whole way through. r²SCAN+rVV10 followed the lowest from end to end, by our own optimiser: each image was relaxed across the path, with a spring to its proposed place, and the saddles of any highest humps were then converged with no spring. A saddle's order was tested only in the gas's own vibrations. Minima were relaxed in r²SCAN+rVV10 with every atom free and the cell fixed. No way was tried on which the gas comes out in pieces or changes atoms with the sheet, and reactions weren't searched for, so a lower route or minimum may exist.", "lab_check": "This kind missed four of its five marks against measurements, in r²SCAN+rVV10, one of them only for want of two rates. The barriers out of bilayer silica's cage for Ar, Kr and Xe are 1% under, 11% over and 22% over those that we infer from release temperatures on Ru (Zhong et al., Adv. Funct. Mater. 29, 1806583), so their rise from Ar to Xe is 57% too steep. Ten wells on graphene are 19% deeper in all than values scaled from graphite's, and neon's twice as deep. Three wells' heights are within 4%. Of twelve measured limits on rates through perfect sheets, ten are met, and for two we have no rate. We found no measured barrier for a known vacancy, boundary or hole, so those are unchecked.", "known_errors": "The search can miss a lower path or minimum. Eight random cases were searched again, harder and from another seed: seven gave the same within 2 meV, and one a top 16% higher. In cells 1.8 times as large, three cases on graphene and h-BN had tops and wells within 7%. The other functionals are at the main one's lattice constant, so part of their spread is strain. In graphene and h-BN, RPBE gains about 0.8 eV for each Å by which the sheet's bonds lengthen in all, which can be most of a low barrier, and rev-vdW-DF2 a third of that. On the chalcogenides that turns the relaxations' noise into up to 0.01 eV, or all of helium's well. ", "definitions": "Energies count from the free, relaxed gas and the empty sheet, unless they say otherwise. The path runs from above the sheet to below it. A height is that of the gas's centre of mass over the sheet's middle plane, as that lies about the opening. A well is a minimum in which the gas is whole, and none of its atoms lies within 1.2 times their covalent radii's sum of one of the sheet's. A minimum that fails that test counts as bonded, but for a noble gas's. The energy that is simply called the well's is that of the lowest before the path's first hump, or where the faces are alike or, as here, a flat sheet buckles by under 0.3 Å, of any deeper one after its last, whose mirror image would come first. One within the opening is any between the first and last humps, and can lie outside the sheet. The contacts are the shortest, and the tightest for the atoms' covalent radii, and needn't be whole shells. An element's widening is the mean move, away from the gas and within the sheet's plane, of its atom that is nearest to the gas and any up to 0.3 Å further.", "empty_sheet": {"cell": "B56N56H10", "lattice_constant_A": 2.498, "faces_are_alike": false, "widest_straight_channel_radius_to_the_nuclei_A": 2.97, "buckling_A": 0.24, "cell_moment_muB": 0, "gap_between_the_cells_levels_at_Γ_eV": {"r²SCAN+rVV10": 5.06, "HSE06+D3(BJ)": 5.79}, "about": "This is the lowest form that was found from starts near the plain cut. One whose atoms have hopped to other sites could be lower.", "largest_move_as_the_opening_relaxed_A": 0.46}, "free_gas": {"moment_muB": 0}, "outcome": "In r²SCAN+rVV10 the path's images show no hump of over 0.02 eV, so no saddle was climbed.", "energies": {"well_over_the_free_gas_eV": {"r²SCAN+rVV10": -0.123, "HSE06+D3(BJ)": -0.117, "rev-vdW-DF2": -0.102, "RPBE+D3(0)": -0.125}}, "agreement": {"well_over_the_free_gas": "The 4 functionals span 0.023 eV (19% of r²SCAN+rVV10's value), and agree on the sign."}, "well": {"height_A": -0.63, "from_the_axis_A": 0.71, "closest_contacts_A": ["Ar to H 2.98", "Ar to H 2.98", "Ar to H 2.98", "Ar to H 2.99", "Ar to H 3.21", "Ar to H 3.22"], "bader_charge_e": 0.0, "largest_move_of_a_sheet_atom_A": 0.04, "cell_moment_muB": 0, "gap_between_the_cells_levels_at_Γ_eV": {"r²SCAN+rVV10": 5.05, "HSE06+D3(BJ)": 5.78}}, "path": {"about": "In r²SCAN+rVV10 on the quicker settings, with the smearing's entropy. Here energies count from the first image, in which the gas is already near the sheet, at about -0.04 eV from the free gas. The images include the saddles that were climbed. The others are only roughly relaxed, on springs, and can lie a few per cent over those. Of two humps that mirror each other only one was climbed.", "images_height_A": [3.09, 2.57, 2.04, 1.52, 1.0, 0.47, -0.05, -0.58, -1.1, -1.61, -2.14, -2.66, -3.19], "images_eV": [0.0, -0.02, -0.04, -0.06, -0.07, -0.07, -0.07, -0.08, -0.07, -0.06, -0.04, -0.01, 0.0]}, "structures": {"about": "Cartesian positions in Å, from r²SCAN+rVV10, of the guest and then of 30 of the sheet's atoms about its way.", "cell": [[19.986, 0.0, 0.0], [-9.993, 17.309, 0.0], [0.0, 0.0, 14.0]], "empty": ["B -3.12 4.69 -0.12", "N -1.87 4.02 -0.13", "B 1.87 -3.99 0.07", "B -0.62 4.70 -0.08", "N 0.62 4.01 -0.06", "N 4.42 -2.55 0.09", "B 4.39 0.38 0.07", "B 3.15 2.53 0.04", "N 4.39 1.81 0.06", "B 1.87 4.68 -0.01", "N 3.13 3.95 0.02", "B -5.62 0.36 -0.08", "N -4.41 -0.39 -0.07", "B -3.12 -3.96 0.03", "N -1.86 -4.69 0.05", "B -4.38 -1.81 -0.02", "N -3.16 -2.55 0.01", "B -4.40 2.54 -0.15", "B -0.61 -3.99 0.06", "N 0.63 -4.70 0.06", "H -0.56 -2.80 0.08", "H -2.29 -2.05 0.00", "H -3.54 0.11 -0.08", "H -3.37 1.94 -0.19", "H -1.87 3.01 -0.14", "H 0.63 3.00 -0.07", "H 2.14 1.89 0.06", "H 3.33 -0.18 0.09", "H 3.55 -2.05 0.09", "H 1.82 -2.79 0.09"], "well": ["Ar -0.61 0.35 -0.63", "B -3.12 4.69 -0.13", "N -1.87 4.02 -0.15", "B 1.87 -3.99 0.08", "B -0.62 4.70 -0.10", "N 0.62 4.01 -0.08", "N 4.42 -2.55 0.07", "B 4.39 0.38 0.06", "B 3.15 2.53 0.04", "N 4.39 1.81 0.05", "B 1.87 4.68 -0.02", "N 3.13 3.95 0.02", "B -5.62 0.36 -0.09", "N -4.41 -0.39 -0.08", "B -3.12 -3.96 0.03", "N -1.86 -4.69 0.05", "B -4.38 -1.81 -0.04", "N -3.16 -2.55 -0.01", "B -4.40 2.54 -0.16", "B -0.61 -3.99 0.07", "N 0.63 -4.70 0.07", "H -0.56 -2.80 0.08", "H -2.29 -2.04 -0.02", "H -3.54 0.11 -0.10", "H -3.37 1.94 -0.21", "H -1.87 3.01 -0.17", "H 0.63 3.00 -0.09", "H 2.14 1.89 0.04", "H 3.33 -0.18 0.07", "H 3.55 -2.05 0.08", "H 1.82 -2.79 0.09"]}, "run_times": ["r²SCAN+rVV10 relaxations of the perfect sheet's unit in VASP, at eight lattice constants (2 atoms): 412 s on 8 vCPUs (AMD EPYC).", "starting structures, relaxed by the learned potential PET-MAD-S 1.6, 2 runs (122 atoms): 122 to 554 s each on 4 vCPUs (AMD EPYC).", "r²SCAN+rVV10 relaxation in VASP, with any trials of other spin states, 6 runs (122 to 123 atoms): 945 to 11,182 s each on 16 vCPUs (AMD EPYC, Intel Xeon).", "a search for resting places and paths, by the learned potential PET-MAD-S 1.6 (123 atoms): 206 s on 8 vCPUs (Intel Xeon).", "r²SCAN+rVV10 relaxation of one image across its path, in VASP, 13 runs (123 atoms): 284 to 626 s each on 16 vCPUs (AMD EPYC, Intel Xeon).", "single points in VASP, with any trials of other spin states, by r²SCAN+rVV10, rev-vdW-DF2, RPBE+D3(0), 2 runs (122 to 123 atoms): 1,618 to 2,032 s each on 16 vCPUs (AMD EPYC, Intel Xeon).", "single points in VASP, with any trials of other spin states, by r²SCAN+rVV10, HSE06+D3(BJ), 2 runs (122 to 123 atoms): 950 to 1,648 s each on 32 vCPUs (AMD EPYC, Intel Xeon).", "single points in VASP, with any trials of other spin states, by r²SCAN+rVV10, rev-vdW-DF2, RPBE+D3(0) (1 atoms): 211 s on 8 vCPUs (AMD EPYC).", "single points in VASP, with any trials of other spin states, by r²SCAN+rVV10, HSE06+D3(BJ) (1 atoms): 169 s on 8 vCPUs (AMD EPYC).", "single points in VASP, with any trials of other spin states, by r²SCAN+rVV10 (1 atoms): 88 s on 8 vCPUs (AMD EPYC)."]}